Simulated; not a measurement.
{"formula": "Ge5Te6", "space_group": "R-3m", "property": "optical response and colour of a metal", "method": {"name": "r²SCAN+rVV10", "program": "dft", "known_error": "In our tests on 21 metals, its reflectance near 633 nm missed the measured one by 4 percentage points in the median, but by 19 to 28 in copper, TiN and AuAl₂, and in an earlier test by 38 in VN."}, "notes": ["The spectrum is that of independent particles, without local fields or spin–orbit coupling. The free electrons' damping isn't calculated, but taken as 0.1 eV. The transitions between bands are smeared by 0.1 eV, and their lifetimes, which would smooth peaks and dips, are left out.", "A reflectance is a flat surface's at normal incidence, and the colour is that of its mirror reflection in daylight. They and ε are means over polarisations. The film is free-standing and has that mean ε, and the sunlight is AM1.5G. The sphere is far smaller than the wavelength, and a value for a range is a mean over photon energy. The dip is the lowest clear local minimum from 390 to 750 nm, and its place is only rough.", "Local fields would change ε most for light polarised perpendicular to its layers.", "The lowest plasmon is taken as the first energy at which ε₁ rises through zero with an ε₂ under 2, or under 5 if that zero is sharp. The strongest peak of energy loss can lie far higher. Over 8 eV ε₁ often grazes zero, so the plasmon can be many eV wide, and another zero could have counted. Its energy hasn't been tested against measurement."], "structure": {"cell": {"a": 4.071, "c": 62.093}, "sites": [["Ge", "3a", 0, 0, 0], ["Ge", "6c", 0, 0, 0.2754], ["Ge", "6c", 0, 0, 0.451], ["Te", "6c", 0, 0, 0.0833], ["Te", "6c", 0, 0, 0.1918], ["Te", "6c", 0, 0, 0.3609]], "relaxed_in": "r²SCAN+rVV10", "starting_structure": "a calculated one, made by putting other elements into a structure from the Materials Project or the Crystallography Open Database and relaxing it with the learned potential PET-OMat"}, "values": {"unscreened_plasma_energy_of_free_electrons_eV": 3.33, "least_unscreened_plasma_energy_over_polarisations_eV": 2.66, "polarisation_of_plasmon_and_onset": "across c", "lowest_plasmon_eV": 16.8, "interband_onset_eV": null, "reflectance_percent": {"450 nm": 68, "550 nm": 69, "633 nm": 62, "650 nm": 61}, "permittivity_at_633_nm": {"ε1": 16, "ε2": 44}, "dip_in_reflectance": {"wavelength_nm": 490, "reflectance_percent": 65}, "interband_ε2": {"0.5 eV": 40, "0.75 eV": 13, "1 eV": 9.8, "1.25 eV": 15, "1.5 eV": 27, "2 eV": 45, "3 eV": 21, "5 eV": 4.4}, "colour_CIELAB": {"L*": 85, "a*": -3, "b*": -1, "C*": 3}, "sunlight_absorbed_by_an_opaque_piece_percent": 39, "daylight_through_a_10_nm_film_percent": 8, "width_of_hyperbolic_range_eV": 0.0, "absorption_of_a_small_sphere_in_water_um2_per_um3": {"400 to 700 nm": 7.2, "700 to 1350 nm": 3.0}, "mean_interband_ε2_from_800_to_2500_nm": 17}, "ground_state": {"method": "r²SCAN+rVV10", "program": "dft", "energy_above_hull_meV_per_atom": 24, "magnetic_order": "none"}, "notes_on_the_results": {"notes": ["The DFT code found the electrons' ground state again for the spectrum, with its own PAW datasets, at the structure that an earlier build had relaxed. The spectrum's ε₁ includes, at each photon energy, the part from the empty bands above those that are summed, and from the atoms' cores where their datasets allow that.", "The free electrons' plasma energy is 3.33 eV (3.6 across c and 2.7 along c). The plasmon is given for light polarised across c, where the crystal conducts best. That polarisation's ε₁ first rises through zero at 0.92 eV, but with an ε₂ of 11 that is too damped to count as a plasmon. The lowest zero that is sharp, or has little loss, is the plasmon at 16.80 eV.", "Up to 8 eV, the mean ε₂ of the transitions between bands has local peaks of 50 at 2.1 eV and 5.1 at 6.2 eV. For light polarised across c, the ε₂ of the transitions between bands is already over 1 at 0.3 eV, the lowest energy that is looked at, so no onset is given. A clear window, in which it stays under 1 just above the plasmon, is looked for only where the plasmon lies under 5 eV.", "At 633 nm, depending on the polarisation, it reflects 61% across c and 63% along c, a contrast of 2 points.", "Between 0.5 and 5 eV, a small sphere of it in water absorbs with its most prominent peak at 0.89 eV, where its cross-section for each volume is 6.9 μm² per μm³ and ε is −3.1 + 11i for the polarisation that absorbs most. By 5 eV that cross-section has risen further, to 116. The sphere's plasmon needs ε₁ near −3.5 and a small ε₂.", "From 0.77 eV to 0.92 eV, ε₁ is negative for one polarisation and positive for another. But to count as hyperbolic it has to be larger in size than ε₂ in both, and no such range is 0.05 eV wide. Within that stretch it comes nearest at 0.86 eV, where ε is −6.1 + 11i across c and 7.8 + 13i along c."]}, "run_times": {"this_property": ["r²SCAN+rVV10 single point with independent-particle optics (11 atoms, 256 k-points, 83 empty bands, k·p interpolation between the k-points): 91 s on 16 vCPUs (Intel Xeon)."]}}